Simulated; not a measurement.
{"material": "amorphous SiO₂/largely crystalline HfO₂ with an oxide layer of 75% Ba and 25% Cs", "family": "dipole layers between amorphous silica and largely crystalline hafnia", "design": {"dopant": "Ba", "codopant": "Cs", "share": 25}, "added_cations_1e14_per_cm2": {"Ba": 5.44, "Cs": 1.81}, "method": "Learned potentials made this structure. NEP89 quenched the two films, and PET-MAD relaxed them, and then, with every mass set to 25 u, melted the middle of the stack at 5000 K, held it at 3200 K for 4.5 ps, cooled it to 1400 K in 9 ps and then to 100 K, and relaxed it. r²SCAN at 500 eV (PAW, Γ point, dipole correction) then relaxed it for up to 12 steps, towards 0.12 eV/Å. Atoms tagged 0 stayed where the potentials put them, and those tagged 2 moved as one body. The undoped stacks' and crystalline oxides' values were calculated beforehand in the DFT code, with the same PAW files. A threshold shift is the vacuum step of a blank, which is the same stack with a layer of HfO₂, less this stack's.", "check_against_measurements": "This method missed its check: for six elements, differences between mean shifts were 0.32 V off, where 0.25 was allowed and predicting no change gives 0.44. That supports a large change's direction, and not its size. The other quantities are unchecked. No measured shift was compared for Ba. No measured shift was compared for Cs.", "limits": "There is no silicon channel, gate metal or fixed charge, and the layer was put at the interface by hand. The potentials have no explicit long-range electrostatics. PET-MAD's energies favour large dipoles more than r²SCAN's do, so it probably exaggerates differences between layers. The slab's free faces can set its gap. The melt's height is fixed by an assumed volume for each oxide, which the added thickness mostly repeats.", "note": "This is one small glass. Its step scatters from glass to glass by 0.6 to 1.2 V, depending on the layer, so only the mean of many is a prediction. A state's shares are as the DFT code divides it among the atoms, and another division would give other shares.", "zero_of_the_shifts": "The blank only adds HfO₂ to HfO₂, which should shift nothing, yet its vacuum step lies 0.26 ± 0.05 V from that of the stack with no layer, for an unknown cause. So the zero of these shifts is unsure by about that much, and those from the blank were mostly more negative than the measured ones.", "threshold_shift_of_all_cells_V": {"mean": -1.542, "standard_error": 0.089, "cells": 127, "mean_from_the_stack_with_no_layer": -1.273}, "r2SCAN": {"vacuum_step_hafnia_less_silica_eV": -0.043, "slab_gap_eV": 3.196, "highest_filled_state_shares": {"O": 0.95, "Si": 0.0, "Hf": 0.04, "Ba": 0.01, "Cs": 0.01}, "lowest_empty_state_shares": {"O": 0.66, "Si": 0.22, "Hf": 0.0, "Ba": 0.11, "Cs": 0.0}, "threshold_shift_V": -1.308, "largest_force_left_eV_per_angstrom": 1.151, "dopants": {"Ba": {"effective_coordination_number": 4.77, "oxygen_bond_angstrom": 2.646, "share_of_its_oxygens_on_Si": 0.5, "share_of_its_oxygens_on_Hf": 0.5}, "Cs": {"effective_coordination_number": 5.43, "oxygen_bond_angstrom": 2.932, "share_of_its_oxygens_on_Si": 0.36, "share_of_its_oxygens_on_Hf": 0.64}}, "Si_O_Si_bridges": 45, "oxygens_on_one_Si": 6, "O_O_bonds": 0}, "structure_from_the_learned_potentials": {"cell_angstrom": [10.5, 10.5, 30.0], "elements": "O O O O Si O O Si O Si O Si O O O O O Si Si O O Si Si Si O Si O O O Si O O O Si Si O O O Si O Si O O Si O Si O O Si O O O O O Si O O O O O O Si O Si Si O O O Si O O Si O O Hf O O O O O Hf O Hf Hf O O O Hf Hf O Hf Hf O O Hf Hf O O O O O O O O O Hf O O Hf Hf O O O O O O O Hf O O O Hf Hf Hf O Hf Hf O O O Hf O O O Hf O O O Hf O Hf O Hf O Ba O Cs Ba Ba O Ba Cs Ba O O Ba O O O", "tags": "111010101100111010101010011111110101000001110000000000011001110011110001112212122212112122222111111122121221212212112121112111222212211221112122111111111111111", "positions_angstrom": [[4.166, 5.219, 11.891], [7.907, 8.263, 9.886], [10.253, 1.134, 12.094], [5.884, 2.443, 5.637], [9.821, 1.288, 10.54], [0.564, 1.267, 5.552], [7.36, 1.822, 12.769], [8.22, 1.629, 8.437], [8.787, 5.959, 9.564], [5.563, 4.385, 11.641], [4.979, 0.571, 7.402], [3.121, 4.092, 7.82], [7.054, 9.972, 11.602], [0.718, 10.374, 14.074], [9.381, 9.137, 12.352], [8.508, 2.124, 5.397], [4.721, 6.95, 10.165], [9.2, 8.319, 6.014], [2.649, 8.541, 11.282], [8.0, 7.351, 5.408], [5.519, 0.838, 9.94], [5.835, 0.018, 8.655], [8.447, 9.323, 11.006], [1.862, 1.843, 8.914], [3.276, 1.653, 5.768], [4.35, 8.072, 9.047], [8.525, 2.098, 9.961], [3.133, 4.959, 9.276], [8.627, 4.108, 11.829], [3.536, 5.925, 10.572], [6.294, 4.138, 13.066], [2.244, 6.871, 10.937], [7.012, 6.582, 7.685], [8.133, 5.53, 11.103], [3.934, 6.487, 6.306], [3.182, 8.952, 9.754], [9.583, 1.3, 7.634], [5.411, 6.386, 5.612], [4.66, 1.943, 6.586], [0.157, 7.94, 5.365], [6.974, 6.236, 6.084], [9.422, 10.272, 10.1], [3.049, 1.715, 10.046], [7.818, 3.38, 13.101], [1.915, 0.639, 7.822], [9.534, 1.0, 6.03], [1.792, 3.168, 7.952], [2.84, 7.321, 5.447], [8.152, 7.243, 8.645], [7.395, 0.229, 8.249], [2.162, 9.77, 5.561], [4.149, 7.168, 7.748], [7.429, 4.682, 5.765], [3.195, 5.057, 6.532], [1.643, 8.293, 5.944], [4.803, 1.036, 12.276], [6.573, 5.189, 10.686], [9.048, 9.944, 5.763], [7.467, 2.858, 7.679], [8.173, 6.715, 12.13], [5.051, 3.148, 10.798], [6.37, 0.524, 12.725], [4.41, 3.12, 7.676], [1.981, 0.748, 6.177], [4.482, 1.666, 10.798], [0.569, 1.964, 9.82], [5.636, 8.952, 8.762], [1.326, 9.42, 11.582], [7.337, 3.072, 6.071], [9.196, 7.953, 7.617], [1.437, 8.235, 7.541], [0.217, 10.083, 12.61], [5.626, 8.527, 18.879], [0.013, 5.33, 19.909], [2.099, 0.386, 24.207], [0.347, 6.784, 24.632], [2.093, 8.172, 15.297], [2.102, 9.632, 22.623], [7.281, 3.095, 21.027], [5.6, 9.64, 22.62], [9.098, 0.387, 24.205], [5.6, 7.113, 22.82], [0.546, 7.154, 19.397], [5.599, 0.389, 24.204], [7.651, 5.39, 20.031], [0.33, 3.073, 21.016], [5.599, 1.863, 22.814], [9.082, 9.735, 20.357], [7.35, 8.226, 23.103], [7.35, 4.344, 24.576], [5.599, 5.639, 24.208], [0.351, 2.972, 23.105], [3.85, 4.343, 24.58], [1.572, 4.896, 15.357], [7.188, 7.136, 19.144], [0.13, 1.72, 18.723], [0.483, 6.843, 17.371], [3.845, 3.477, 20.953], [5.299, 6.12, 19.808], [3.747, 8.617, 12.402], [0.349, 4.342, 24.577], [9.1, 7.108, 22.811], [2.024, 2.795, 18.943], [7.352, 6.786, 24.63], [7.322, 8.389, 20.933], [7.35, 2.976, 23.103], [2.099, 7.105, 22.817], [0.421, 8.393, 21.011], [3.848, 8.224, 23.107], [9.023, 4.025, 20.49], [7.35, 9.594, 24.578], [0.348, 9.592, 24.574], [5.255, 3.439, 18.653], [2.099, 1.855, 22.816], [3.836, 8.48, 20.965], [3.727, 1.388, 16.726], [3.847, 6.785, 24.635], [5.719, 4.255, 20.39], [9.1, 1.858, 22.816], [9.148, 7.98, 19.122], [9.207, 3.103, 18.7], [1.976, 4.17, 20.422], [3.849, 2.975, 23.105], [2.09, 6.532, 16.259], [9.37, 0.107, 18.522], [2.15, 9.807, 20.573], [2.099, 5.635, 24.209], [5.599, 4.391, 22.622], [3.849, 1.535, 24.631], [3.851, 9.593, 24.58], [4.034, 1.838, 18.578], [7.348, 1.536, 24.629], [9.097, 9.636, 22.62], [5.632, 0.698, 18.79], [5.747, 9.998, 20.358], [9.1, 4.385, 22.619], [0.349, 1.533, 24.635], [2.413, 6.045, 19.771], [3.904, 7.378, 19.146], [3.772, 6.645, 17.274], [9.099, 5.638, 24.203], [0.422, 1.494, 16.802], [0.35, 8.221, 23.102], [2.102, 4.384, 22.624], [3.484, 10.18, 14.852], [7.447, 6.466, 17.335], [7.286, 1.054, 16.693], [6.031, 7.696, 12.946], [0.776, 6.359, 8.673], [2.083, 8.604, 18.895], [9.259, 4.948, 16.817], [5.392, 4.614, 16.121], [0.743, 2.65, 14.672], [6.139, 10.161, 14.034], [0.508, 0.428, 20.345], [0.014, 9.422, 16.488], [3.619, 0.557, 20.226], [7.511, 0.362, 20.603], [8.572, 3.507, 14.482]]}, "structure_after_r2SCAN": {"cell_angstrom": [10.5, 10.5, 30.0], "elements": "O O O O Si O O Si O Si O Si O O O O O Si Si O O Si Si Si O Si O O O Si O O O Si Si O O O Si O Si O O Si O Si O O Si O O O O O Si O O O O O O Si O Si Si O O O Si O O Si O O Hf O O O O O Hf O Hf Hf O O O Hf Hf O Hf Hf O O Hf Hf O O O O O O O O O Hf O O Hf Hf O O O O O O O Hf O O O Hf Hf Hf O Hf Hf O O O Hf O O O Hf O O O Hf O Hf O Hf O Ba O Cs Ba Ba O Ba Cs Ba O O Ba O O O", "tags": "111010101100111010101010011111110101000001110000000000011001110011110001112212122212112122222111111122121221212212112121112111222212211221112122111111111111111", "positions_angstrom": [[4.295, 5.235, 11.95], [7.88, 8.214, 9.869], [10.253, 0.984, 12.028], [5.884, 2.443, 5.637], [9.817, 1.171, 10.498], [0.564, 1.267, 5.552], [7.246, 1.676, 12.485], [8.22, 1.629, 8.437], [8.761, 5.943, 9.562], [5.58, 4.27, 11.631], [4.979, 0.571, 7.402], [3.121, 4.092, 7.82], [6.965, 9.816, 11.547], [0.773, 10.351, 13.955], [9.352, 9.027, 12.336], [8.508, 2.124, 5.397], [4.838, 6.841, 10.123], [9.2, 8.319, 6.014], [2.736, 8.42, 11.46], [8.0, 7.351, 5.408], [5.555, 0.928, 9.892], [5.835, 0.018, 8.655], [8.379, 9.242, 11.021], [1.862, 1.843, 8.914], [3.276, 1.653, 5.768], [4.416, 8.004, 9.093], [8.532, 2.027, 9.96], [3.143, 4.945, 9.294], [8.664, 4.028, 11.716], [3.647, 5.863, 10.606], [6.385, 4.008, 13.014], [2.385, 6.782, 11.076], [7.012, 6.582, 7.685], [8.032, 5.424, 11.039], [3.934, 6.487, 6.306], [3.303, 8.85, 9.932], [9.583, 1.3, 7.634], [5.411, 6.386, 5.612], [4.66, 1.943, 6.586], [0.157, 7.94, 5.365], [6.974, 6.236, 6.084], [9.378, 10.16, 10.078], [3.004, 1.572, 10.049], [7.846, 3.151, 12.877], [1.915, 0.639, 7.822], [9.534, 1.0, 6.03], [1.792, 3.168, 7.952], [2.84, 7.321, 5.447], [8.152, 7.243, 8.645], [7.395, 0.229, 8.249], [2.162, 9.77, 5.561], [4.149, 7.168, 7.748], [7.429, 4.682, 5.765], [3.195, 5.057, 6.532], [1.643, 8.293, 5.944], [4.722, 0.76, 12.229], [6.574, 4.84, 10.505], [9.048, 9.944, 5.763], [7.467, 2.858, 7.679], [7.874, 6.561, 12.12], [4.782, 3.057, 11.0], [6.296, 0.337, 12.671], [4.41, 3.12, 7.676], [1.981, 0.748, 6.177], [4.417, 1.528, 10.833], [0.539, 1.894, 9.778], [5.636, 8.954, 8.751], [1.324, 9.248, 11.501], [7.337, 3.072, 6.071], [9.196, 7.953, 7.617], [1.437, 8.235, 7.541], [0.239, 9.934, 12.542], [4.747, 8.336, 17.966], [-0.734, 5.189, 19.401], [1.24, 0.046, 23.303], [-0.513, 6.445, 23.728], [0.886, 7.79, 14.237], [1.243, 9.293, 21.719], [6.474, 2.941, 20.088], [4.741, 9.3, 21.716], [8.239, 0.047, 23.301], [4.74, 6.773, 21.916], [-0.282, 6.873, 18.486], [4.74, 0.05, 23.3], [6.924, 5.134, 18.723], [-0.54, 2.74, 20.074], [4.74, 1.523, 21.91], [8.149, 9.42, 19.526], [6.491, 7.887, 22.199], [6.491, 4.004, 23.673], [4.74, 5.299, 23.304], [-0.508, 2.632, 22.201], [2.991, 4.004, 23.676], [1.543, 4.683, 14.48], [6.318, 6.985, 18.148], [-0.635, 1.356, 18.155], [-0.374, 6.376, 16.504], [3.028, 3.213, 19.987], [4.532, 5.912, 18.861], [3.689, 8.479, 12.71], [-0.51, 4.002, 23.673], [8.241, 6.768, 21.907], [1.175, 2.676, 18.073], [6.493, 6.447, 23.726], [6.49, 8.029, 19.987], [6.491, 2.637, 22.199], [1.24, 6.765, 21.913], [-0.437, 8.06, 20.111], [2.989, 7.885, 22.203], [8.223, 3.856, 19.55], [6.49, 9.255, 23.674], [-0.511, 9.252, 23.67], [4.501, 3.214, 17.794], [1.24, 1.516, 21.912], [2.98, 8.197, 20.04], [3.001, 1.5, 15.971], [2.988, 6.445, 23.731], [4.887, 4.059, 19.503], [8.241, 1.518, 21.912], [8.33, 7.731, 18.147], [8.608, 2.921, 17.803], [1.107, 3.967, 19.572], [2.99, 2.636, 22.201], [1.302, 6.328, 15.376], [8.373, -0.032, 17.82], [1.265, 9.495, 19.712], [1.24, 5.296, 23.305], [4.74, 4.051, 21.718], [2.99, 1.196, 23.727], [2.992, 9.254, 23.676], [3.141, 1.744, 17.876], [6.489, 1.197, 23.725], [8.238, 9.296, 21.716], [4.599, 0.424, 17.943], [4.783, 9.727, 19.518], [8.241, 4.045, 21.715], [-0.51, 1.194, 23.731], [1.626, 5.703, 18.617], [3.062, 7.133, 18.238], [3.048, 6.938, 16.203], [8.24, 5.298, 23.299], [0.193, 0.602, 16.58], [-0.509, 7.882, 22.198], [1.242, 4.044, 21.72], [2.978, 9.526, 15.16], [6.421, 6.721, 16.174], [6.472, 1.474, 16.345], [6.037, 7.515, 13.625], [0.768, 6.722, 9.108], [1.221, 8.32, 18.002], [8.123, 4.859, 16.113], [4.128, 4.184, 15.132], [0.656, 2.36, 14.731], [6.233, 10.056, 14.044], [-0.423, 0.069, 19.694], [-1.033, 9.128, 15.707], [2.672, 0.326, 19.457], [6.537, 0.037, 19.809], [8.602, 3.101, 14.246]]}, "run_times": ["melt and quench of 2 cells with the learned potential PET-MAD, 64 runs (159 atoms): 1,975 to 6,452 s each on 4 vCPUs (AMD EPYC, Intel Xeon).", "r²SCAN relaxation, 127 runs (159 atoms): 155 to 1,009 s each on 16 vCPUs (AMD EPYC, Intel Xeon).", "HSE06 single point, 4 runs (159 atoms): 439 to 896 s each on 16 vCPUs (AMD EPYC, Intel Xeon).", "r²SCAN relaxation (159 atoms): 468 s on 16 vCPUs (AMD EPYC)."]}